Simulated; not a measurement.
{"formula": "Pb6B10O21", "space_group": "P-1", "property": "point defect", "of": {"defect": "interstitial O"}, "method": {"name": "r²SCAN supercell at one k-point, searched from several starting structures in PBEsol, corrected for its size, and set against HSE06's band edges", "program": "VASP 6.6.1, with our DFT code for the band edges and the permittivity, and pydefect 0.10.1 for the correction"}, "notes": ["The remaining notes are on the crystal's structure and ground state.", "The gap in r²SCAN is typically 20 to 30% too narrow, by our tests.", "With spin–orbit coupling a gap in r²SCAN is usually too narrow, so it needn't be nearer the real one than the gap without."], "caution": "Some of these results are doubtful; see the notes after them.", "values": {"host_band_gap_eV": 4.36, "stable_charges": [2, 0, -1, -2], "further_charges_may_be_stable": true, "transition_levels": [{"charges": "+2/0", "above_valence_band_eV": 0.52, "below_conduction_band_eV": 3.84}, {"charges": "0/-1", "above_valence_band_eV": 1.35, "below_conduction_band_eV": 3.01}, {"charges": "-1/-2", "above_valence_band_eV": 1.83, "below_conduction_band_eV": 2.53}], "formation_energy_with_fermi_level_at_valence_band_top_eV": {"+2": 1.43, "+1": 2.0, "0": 2.48, "-1": 3.83, "-2": 5.67}, "formation_energy_with_fermi_level_in_mid_gap_eV": 1.31, "growth_for_these_energies": {"favours_the_defect": "most", "chemical_potentials_from_elements_at_0_K_eV": {"O": -1.1}, "in_equilibrium_with": ["O₂ gas at 1000 K and 1 bar"]}, "opposite_growth": {"chemical_potentials_from_elements_at_0_K_eV": {"O": -2.64}, "in_equilibrium_with": ["elemental Pb", "solid Pb₂B₂O₅ from the Materials Project", "solid PbB₄O₇ from the Materials Project"], "adds_to_formation_energy_eV": 1.54}, "unpaired_electrons": {"+2": 0, "0": 0, "-1": 1, "-2": 0}, "capture_of_a_carrier": {"charge_before": -1, "captures": "electron", "zero_phonon_line_eV": 2.53, "relaxation_energy_eV": 0.78, "mean_phonon_energy_meV": null, "huang_rhys_factor": null, "classical_barrier_to_nonradiative_capture_eV": null, "emission_peak_if_radiative_eV": 1.74, "emission_width_at_300_K_eV": 0.59}}, "structure": {"cell": {"a": 6.848, "b": 7.007, "c": 11.185, "alpha": 82.92, "beta": 78.3, "gamma": 61.16}, "sites": [["Pb", "2i", 0.0344, 0.7608, 0.5898], ["Pb", "2i", 0.241, 0.2638, 0.064], ["Pb", "2i", 0.3438, 0.1433, 0.6986], ["B", "2i", 0.1674, 0.5344, 0.2979], ["B", "2i", 0.2179, 0.869, 0.9451], ["B", "2i", 0.2768, 0.8255, 0.2415], ["B", "2i", 0.4444, 0.5672, 0.796], ["B", "2i", 0.4727, 0.3291, 0.4272], ["O", "1a", 0, 0, 0], ["O", "2i", 0.0312, 0.4816, 0.7112], ["O", "2i", 0.1135, 0.7674, 0.2938], ["O", "2i", 0.2328, 0.0375, 0.2379], ["O", "2i", 0.2455, 0.4286, 0.4179], ["O", "2i", 0.2604, 0.6828, 0.8919], ["O", "2i", 0.3519, 0.4227, 0.2002], ["O", "2i", 0.3717, 0.6641, 0.6739], ["O", "2i", 0.3737, 0.9359, 0.9455], ["O", "2i", 0.4475, 0.7778, 0.471], ["O", "2i", 0.4989, 0.6697, 0.2001]], "relaxed_in": "r²SCAN", "starting_structure": "a measured one from the Crystallography Open Database"}, "ground_state": {"method": "r²SCAN", "program": "our DFT code", "energy_above_hull_meV_per_atom": 1, "magnetic_order": "none"}, "notes_on_the_results": {"notes": ["Charges from +2 to −2 were calculated, in a supercell of 111 atoms whose images lie 11.9 Å apart. There, at one mean-value k-point, away from Γ, VASP relaxed 17 defect structures with PBEsol, and then, with r²SCAN, the best at each charge that the defect held. A relaxation stops, often at its first step in the second functional, once it is predicted to gain under 4 meV more in the first or 8 meV in the second, and that gain is counted. One that runs out of steps may have up to 50 meV left. The size correction (after Kumagai and Oba) uses a static permittivity taken as 10.6 to 19.3 by axis. In our DFT code's perturbation theory with r²SCAN a polar vibration is too near zero in frequency to fix the permittivity, and that vibration is taken as real and very soft.", "Aligned by the mean electrostatic potential, HSE06's valence-band top lies 0.52 eV below r²SCAN's, and its conduction-band bottom 0.23 eV above r²SCAN's, whose gap is 3.62 eV with the supercell's settings. These values leave out spin–orbit coupling, which narrows the ground state's gap by 0.22 eV. Unless it is said below, a deep level stays put while those edges move, so its depth changes by that edge's shift.", "The level (+2/0) takes more than one electron at once, but there the charge +1 lies 0.04 eV higher, so near that a negative U isn't shown.", "At a charge of −2, it has 1 B at 1.34 Å, and one O atom has moved 1.2 Å away from it. At a charge of −1, with one unpaired electron and 64% of the atoms' spin on one O and one Pb, it has 2 Pb at 2.18 to 2.32 Å, and one O atom has moved 0.9 Å away from it. At a charge of 0, it has 1 O at 1.48 Å. At a charge of +2, it has 2 Pb at 2.09 Å.", "These energies put the crystal 1 meV per atom above its competing phases of other formulas, which is within the functional's error, so it is taken as level with them, which narrows the chemical potentials' range or fixes them. From its element at 0 K, whatever else that would form, it costs 1.10 eV less.", "At a charge of −1 the defect can capture an electron from the conduction-band bottom, which frees 2.53 eV. The atoms then rearrange, by 14.2 amu^½ Å in mass-weighted distance, and give 0.78 eV to phonons, so the emission peaks at 1.74 eV. Of that relaxation, 0.34 eV is the correction for the cell's size, mostly for the ions' polarisation beyond it. The motion and its forces are only those within the cell. An atom moves by 1.5 Å or more, so that distance is too long if a like site lies nearer. By the forces that set off that motion, the phonons' mean energy is 70 meV, and so the Huang–Rhys factor is 11. That makes the band 0.55 eV wide at half its height in the cold, and 0.59 eV at 300 K. The two states' parabolas cross 0.97 eV up, which is the classical barrier to capture without light. Any error in HSE06's gap passes into these energies. One pair of parabolas doesn't describe so long a move, so the phonons' energy, the Huang–Rhys factor and the barrier can't be trusted. The electron is taken from its band's edge, though by this method it first traps itself in this crystal, by 0.71 eV, which would lower the zero-phonon line by as much. In our tests in GaN, this method's emission peaks were 0.15 to 0.9 eV too low.", "O₂ is taken as no richer than at 1000 K and 1 bar, and all else is at 0 K. With the Fermi level less than 1.53 eV below the conduction-band bottom its energy is below zero, so it would form until it had pushed the Fermi level back.", "By this method, the last hole at a charge of +2 is bound hardly more deeply, if at all, than one that traps itself in the perfect crystal, which gains 0.44 eV with its self-interaction avoided. So it may belong or pass to the host, and that charge may not be stable. Each charge's spin was chosen at a k-point that splits degenerate levels, and in PBEsol unless another came close there, so a higher one may be the true one. Only its likeliest places were calculated, so a lower one may have been missed. Only the nearest neighbours are listed, so longer bonds may be left out. In such a compound of Pb, HSE06's gap may be too wide as well as too narrow, and the levels' depths err with it. The edges' error also passes into the formation energies of charged states, and of those with a shallow or localised carrier."], "on_the_method": {"known_error": "This sort of defect wasn't checked systematically, but donors' levels deeper than 0.1 eV were 0.4 eV from measured ones on average, and anion vacancies' 0.6 eV; formation energies were 0.5 eV off for Schottky and Frenkel pairs, nearly all in halides, and a like calculation of neutral oxygen vacancies was 0.8 eV off."}}, "run_times": {"this_property": ["Our DFT code, r²SCAN single point (37 atoms, 24 k-points): 6 s on 16 vCPUs (AMD EPYC).", "Our DFT code, HSE06 single point with band energies (37 atoms, 18 k-points, bands at 3 k-points): 3.5 min on 16 vCPUs (AMD EPYC).", "Our DFT code, r²SCAN single point with band energies (37 atoms, 48 k-points, bands at 4 k-points): 16 s on 16 vCPUs (AMD EPYC).", "Our DFT code, r²SCAN DFPT Γ-point phonons, permittivity and Born charges with their ground state (37 atoms, 24 k-points, further k-points of its own for the field's response): 2.1 min on 16 vCPUs (Intel Xeon).", "pydefect, finite-size charge corrections, 29 runs: 2 to 6 s each on 4 vCPUs (AMD EPYC), summing to 96 s.", "Its runs, timed or not, include those on the perfect crystal, and any on an element, but not those behind its hull of competing phases."]}}